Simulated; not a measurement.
{"formula": "Cd0.367Mg0.633CN2", "space_group": "R-3m", "property": "random alloy", "of": {"alloy": "Cd1-xMgxCN2", "x": 0.633}, "method": {"name": "r²SCAN on a special quasirandom cell of 120 atoms, at 0 K and without the entropy of mixing; the gap is HSE06's without spin–orbit coupling, self-consistent on one k-point, plus what a dense mesh adds in the end members, and with degenerate band edges averaged", "program": "The DFT code, and icet 4.0 for the arrangement", "known_error": "In our tests on crystals other than halides to which it gave 4 to 6 eV, HSE06 missed 14 measured band gaps by 0.4 eV on average, nearly always too narrow, and 28 edges of absorption by as much, either way."}, "notes": ["The distances are means over each shared site's 6 nearest atoms.", "The formation energy is relative to hcp Cd, hcp Mg, graphite and N₂ molecules.", "Coordinates of k are in the reciprocal axes of the conventional cell."], "structure": {"cell": {"a": 3.369, "c": 14.287}, "sites": [[{"Cd": 0.367, "Mg": 0.633}, "3a", 0, 0, 0], ["C", "3b", 0, 0, 0.5], ["N", "6c", 0, 0, 0.4145]], "relaxed_in": "r²SCAN", "starting_structure": "one between the relaxed CdCN2 and MgCN2, both begun in the structure of CdCN2, which is a measured one from the Crystallography Open Database"}, "values": {"band_gap_eV": 4.22, "band_gap_with_spin_orbit_eV": 4.21, "gap_type": null, "bowing_at_this_x_eV": null, "end_members_gaps_in_this_structure_eV": {"CdCN2": 3.63, "MgCN2": 5.08}, "mixing_energy_meV_per_atom": 8.0, "interaction_parameter_eV_per_shared_site": 0.138, "formation_energy_eV_per_atom": -0.477, "density_g_per_cm3": 3.43, "volume_Å3_per_atom": 11.71, "volume_above_vegards_law_percent": 0.1, "mean_nearest_neighbour_distances_Å": {"Cd–N": 2.36, "Mg–N": 2.21}}, "ground_state": {"method": "r²SCAN", "program": "dft", "energy_above_hull_meV_per_atom": 8}, "notes_on_the_results": {"notes": ["The valence top has only 2% of its weight at zone-boundary point k = (0, 0, 1.5), unlike an end member's, so the gap counts as neither direct nor indirect. It may be narrower in a larger cell.", "The bowing has no value, since a band edge is unlike the end members'. Taken as they stand, the gaps would give 2.64 eV.", "That figure is of the gap from zone-boundary point k = (0, 0, 1.5) to zone-boundary point k = (0.5, 0, 0.5), which is 4.41 eV in CdCN2 and 5.08 in MgCN2.", "The structure is the supercell's average, in CdCN2's symmetry, and the atoms lie up to 0.22 Å from its sites. A learned potential took the relaxation's first steps, and DFT finished it."]}, "run_times": {"this_property": ["r²SCAN single point, 2 runs (4 atoms): 4 s (864 k-points) and 5 s (196 k-points, spin-polarised) on 4 vCPUs.", "r²SCAN relaxation (4 atoms, 196 k-points, 5 steps): 5 s on 4 vCPUs (Intel Xeon 6975P-C).", "r²SCAN single point with band energies, 3 runs (4 atoms, 196 k-points): from 6 s (bands at 21 k-points) to 8 s (bands at 150 k-points) on 4 vCPUs (Intel Xeon), summing to 20 s.", "The learned potential PET-MAD, first guess at the structure, which DFT may not use (4 atoms): 13 s on 4 vCPUs (AMD EPYC).", "r²SCAN single point, 5 runs (4 atoms): from 6 s (196 k-points, spin-polarised) to 8 s (240 k-points) on 4 vCPUs (Intel Xeon), summing to 32 s.", "r²SCAN relaxation, 3 runs (4 atoms, 196 k-points): from 5 s (2 steps) to 8 s (6 steps) on 4 vCPUs (Intel Xeon), summing to 21 s.", "r²SCAN relaxation (120 atoms, 2×2×2 k-mesh, 4 steps): 56 s on 16 vCPUs (Intel Xeon).", "r²SCAN single point with band energies, 5 runs (4 atoms): from 4 s (196 k-points, bands at 39 k-points) to 7 s (196 k-points, bands at 150 k-points) on 4 vCPUs (Intel Xeon), summing to 24 s.", "r²SCAN single point with band energies (120 atoms, 1 k-point, bands at 11 k-points): 17 s on 16 vCPUs (AMD EPYC).", "The learned potential PET-MAD, relaxations of the shaken end members, with the choice of their supercell (120 atoms): 60 s on 4 vCPUs (AMD EPYC).", "HSE06 single point with band energies, 4 runs (4 atoms, bands at 5 k-points): from 4 s (196 k-points) to 11 s (30 k-points) on 16 vCPUs, summing to 26 s.", "icet and the learned potential PET-MAD, search for a special quasirandom structure, and its relaxation to start DFT from (120 atoms): 73 s on 4 vCPUs (AMD EPYC).", "r²SCAN+SOC single point with band energies, 2 runs (4 atoms, 30 k-points, bands at 5 k-points): 6 to 7 s each on 4 vCPUs (Intel Xeon).", "HSE06 single point with unfolded bands (120 atoms, 1 k-point, bands at 5 k-points): 34 min on 16 vCPUs (Intel Xeon).", "Together these used 9.8 vCPU-hours.", "Its runs, timed or not, include those on its pure end members."]}}